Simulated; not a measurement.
{"formula": "HgBeSe2", "space_group": "I-42d", "property": "point defect", "of": {"defect": "N on Se's site"}, "method": {"name": "HSE06 supercell at one k-point, with the atoms held where r²SCAN left them after a search in PBEsol, and corrected for its size", "program": "VASP 6.6.1, with our DFT code for the band gap and the permittivities, and pydefect 0.10.1 for the correction"}, "notes": ["Charges from +1 to −1 were calculated, in a supercell of 48 atoms whose images lie 10.6 Å apart. There, at one mean-value k-point, away from Γ, VASP relaxed nine defect structures with PBEsol, and then, with r²SCAN, the best at each charge that the defect held. A relaxation stops, often at its first step in the second functional, once it is predicted to gain under 4 meV more in the first or 8 meV in the second, and that gain is counted. One that runs out of steps may have up to 50 meV left. The size correction (after Kumagai and Oba) uses a static permittivity of 14.3 to 17.9 by axis.", "Only the nearest neighbours are listed, so longer bonds may be left out.", "The remaining notes are on the crystal's structure and ground state.", "The gap in r²SCAN is typically 20 to 30% too narrow, by our tests."], "values": {"host_band_gap_eV": 1.86, "stable_charges": [1, -1], "transition_levels": [{"charges": "+1/-1", "above_valence_band_eV": 0.33, "below_conduction_band_eV": 1.53}]}, "structure": {"cell": {"a": 5.743, "c": 10.849}, "sites": [["Hg", "4a", 0, 0, 0], ["Be", "4b", 0, 0, 0.5], ["Se", "8d", 0.3128, 0.25, 0.125]], "relaxed_in": "r²SCAN", "starting_structure": "a calculated one from the Alexandria database"}, "ground_state": {"method": "r²SCAN", "program": "our DFT code", "energy_above_hull_meV_per_atom": 30, "magnetic_order": "none"}, "notes_on_the_results": {"notes": ["VASP then ran HSE06 on four of the defect's structures and on the perfect cell, with the atoms held. Those are the states that were stable in r²SCAN or might become so, and the hybrid hasn't tested any other charge. The valence-band top is the perfect cell's highest level, moved by r²SCAN's step from its k-point to the true top, and the gap of 1.9 eV is HSE06's by our DFT code. These values leave out spin–orbit coupling, which narrows the ground state's gap by 0.08 eV.", "As the Fermi level rises through the gap, the defect's charge goes from +1 to −1. (+1/−1) lies 0.33 eV above the valence-band top and 1.53 eV below the conduction-band bottom. It takes more than one electron at once (negative U), and there the charge 0 lies 0.28 eV higher.", "Counting from the valence-band top, the study from r²SCAN's energies, in the same gap, has (+1/−1) at 0.19 eV.", "At a charge of −1, it has 2 Be at 1.64 Å and 2 Hg at 2.28 Å, where Se had 2 Be at 2.25 Å and 2 Hg at 2.67 Å. At a charge of +1, it has 2 Be at 1.68 Å, 1 Se at 2.00 Å and 1 Hg at 2.36 Å, where Se had 2 Be at 2.25 Å and 2 Hg at 2.67 Å (of which 1 Hg is now 4.12 Å away), and lies 1.0 Å off the site, and one Be atom has moved 0.8 Å towards the defect's site."], "on_the_method": {"known_error": "Only two deep acceptors' levels were checked, which were 0.06 and 0.13 eV deeper than measured."}}, "run_times": {"this_property": ["Our DFT code, r²SCAN single point (8 atoms, 75 k-points): 6 s on 4 vCPUs (AMD EPYC).", "Our DFT code, HSE06 single point with band energies (8 atoms, 75 k-points, bands at 1 k-point): 32 s on 16 vCPUs (AMD EPYC).", "Our DFT code, r²SCAN single point with band energies (8 atoms, 5×5×5 k-mesh, bands at 4 k-points): 8 s on 4 vCPUs (AMD EPYC).", "Our DFT code, r²SCAN DFPT Γ-point phonons, permittivity and Born charges with their ground state (8 atoms, 147 k-points, further k-points of its own for the field's response): 46 s on 16 vCPUs (AMD EPYC).", "pydefect, finite-size charge corrections, 13 runs: 2 to 4 s each on 4 vCPUs, summing to 29 s.", "Its runs, timed or not, include those on the perfect crystal, and the semilocal search for the defect's structures."]}}